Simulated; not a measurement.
{"formula": "Cs2NaCoO4", "space_group": "P2_1/m", "property": "magnetic ground state among collinear orders", "method": {"name": "r²SCAN+U (U = 2.3 eV on Co)", "program": "dft", "known_error": "On oxides and halides with a U in our tests, it told rightly whether a magnet has a net moment or is an antiferromagnet in 158 of 184, missed measured ordered moments by 0.3 μB on average, and gave an order to 10 of 11 that really have none. Its competing phases and elements may have used any of our builds. Put on one zero, their energies agreed within 0.13 meV per atom in nine of ten, but about one magnetic run in fifty ended in another state."}, "notes": ["In a compound of low-spin Fe, Co or Ni without moments, the gap in r²SCAN+U can be too wide as well as too narrow."], "caution": "Some of these results are doubtful; see the notes after them.", "structure": {"cell": {"a": 6.026, "b": 6.115, "c": 8.188, "beta": 92.47}, "sites": [["Cs", "2e", 0.1473, 0.25, 0.1814], ["Cs", "2e", 0.699, 0.25, 0.4935], ["Na", "2e", 0.629, 0.25, 0.9719], ["Co", "2e", 0.2091, 0.25, 0.7584], ["O", "2e", 0.1995, 0.25, 0.5535], ["O", "2e", 0.9492, 0.25, 0.8279], ["O", "4f", 0.3498, 0.0288, 0.8329]], "relaxed_in": "r²SCAN+U (U = 2.3 eV on Co)", "starting_structure": "a guess, made by putting other elements into another crystal's structure, and relaxing or resizing it with learned potentials"}, "values": {"magnetic_order": "none", "kind_of_order_is_decided_in_this_method": true, "net_moment_μB_per_formula_unit": 0.0, "list_of_orders": [{"order": "spins opposed in half of the Co–Co pairs at 5.72 Å, half at 5.76 Å, half at 6.08 Å and all at 6.12 Å (2.4 μB on Co)", "energy_meV_per_magnetic_atom": -3.1}, {"order": "spins opposed in none of the Co–Co pairs at 5.72 Å, none at 5.76 Å, all at 6.08 Å and all at 6.12 Å (2.4 μB on Co)", "energy_meV_per_magnetic_atom": -3.0}, {"order": "spins opposed in none of the Co–Co pairs at 5.72 Å, all at 5.76 Å, all at 6.08 Å and all at 6.12 Å (2.4 μB on Co)", "energy_meV_per_magnetic_atom": -2.3}, {"order": "spins opposed in all of the Co–Co pairs at 5.72 Å, none at 5.76 Å, none at 6.08 Å and all at 6.12 Å (2.4 μB on Co)", "energy_meV_per_magnetic_atom": -2.0}, {"order": "parallel spins (2.4 μB on Co)", "energy_meV_per_magnetic_atom": 0}]}, "ground_state": {"method": "r²SCAN+U", "program": "dft", "energy_above_hull_meV_per_atom": 45}, "notes_on_the_results": {"notes": ["By their coarse meshes of k-points, the list's energies can be several meV off.", "This is the lowest state found from 11 collinear starts. The list's distances and energies, per Co, are from rougher runs with fewer k-points, on the structure relaxed from parallel spins. With the two compared states relaxed and with the full k-points, this state lies 117 meV per Co below parallel spins. The list leaves out further states, from −2.0 up."]}}